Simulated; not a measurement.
{"fragment": "Pt(CH3)3Cp", "formula": "PtC8H14", "covered_by": "CH3*, 6 in the cell, or 3.8 a nm²", "abbreviations": {"Cp": "cyclopentadienyl, C5H5"}, "face": "PtSi(011)", "about": "Part of a network of reactions for the thermal atomic layer deposition of PtSi on itself. The slab was cut from the crystal at rev-vdW-DF2's lattice (a = 5.657, b = 3.626, c = 5.967 Å), and is 8.2 Å thick, with its lowest 50% of atoms held and Si outermost. In rev-vdW-DF2 it had the lowest surface energy of 37 endings of 9 low-index faces that aren't polar, each in its smallest cell, at chemical potentials midway between those of the film's equilibria with its two neighbouring solids. In rev-vdW-DF2's tests of this slab with Cl, CO and an adatom, a finer k-mesh than the energies' moved an energy of adsorption by up to 0.02 eV (1.4%), and more held layers by 0.11 eV (9.7%), where the percentages are of those energies' mean size.", "method": "Plane-wave PAW DFT in our DFT code. rev-vdW-DF2 made the structures and vibrations, from starts that learned potentials proposed, and r²SCAN+rVV10, optB88-vdW and RPBE are single points on those structures. optB88-vdW is close kin to rev-vdW-DF2, so their agreement shows little. RPBE has no dispersion, so it binds large fragments too weakly, to the slab and to each other. A star marks what is adsorbed. Energies are electronic, with no zero-point energy unless they say so. PET-MAD ran with D3 dispersion. The slab is Pt48Si48, with its lowest 48 atoms held, in a cell of 1.58 nm² by 27.5 Å, with a dipole correction. Its k-mesh is 2×2 shifted for structures and 2×2 shifted for energies, which are extrapolated from a Gaussian smearing of 0.2 eV. Each energy had a search for lower electronic states. rev-vdW-DF2's also tested for a magnet, and the other methods have spin only where it found one. In a bond or a structure the slab's atoms are marked (s) and the layer's (l), and z is from the slab's highest atom under the layer alone. Atoms count as bonded within 1.22 times the sum of their covalent radii plus 0.1 Å, and hollows of different stacking aren't told apart. Wavenumbers are with the slab held still, so by the reduced mass the stretch of a bond to one of its atoms is too low, by up to about half where that atom is much the lighter. The layer is held still too, so the stretch of a heavy atom's bond to one of its light atoms can be several times too low. The layer's copies are spectators, and whatever the equation names is added to them. Every structure has that same count, which stay whole on the slab but are arranged anew, and its energy is taken against the layer alone, as its own search arranged it, which needn't be the lowest way. What is added can squeeze the spectators into the rest of a small cell, which can cost more than on a wide face at this coverage. Only a metal atom that is added, bare or in a complex, may bond to spectators, and not if one of its ligands is their like. Any other bond to one counts as another species, and so as another step. Whether such a layer would form, or last at a process's temperature, isn't tested here.", "the_layer_alone_in_rev-vdW-DF2": {"copies_by_their_bonds": {"C to 1 Si": 6}}, "known_errors": ["Against 9 binding energies of H, O and small molecules on Ru, Rh and Ir, derived from measurements, the mean absolute error was 0.33 eV (29% of the mean size) in rev-vdW-DF2, 0.49 (43%) in r²SCAN+rVV10, 0.33 (29%) in optB88-vdW and 0.29 (25%) in RPBE. In rev-vdW-DF2, all of them were too strong. RPBE's error is mostly that of NH₃ and two alkanes, which it binds too weakly or not at all. In rev-vdW-DF2, 7 differences between them of over 0.2 eV (0.61 on average) were 25% off, and 100% had the right sign. So rev-vdW-DF2 missed our pass mark (0.2 eV and 25%, with differences under 50% off and 85% right in sign). Trends between faces are barely tested. No measured case had a halogen, a precursor or a large ligand, or was on Mo or a compound.", "In all 26 whole reactions that were checked against tabulated enthalpies (of metal halides, carbonyls and RuO₄), all four methods put the way from the gaseous precursor to the film too far uphill, by a mean 1.6 to 1.9 eV a molecule (47% to 57% of the mean size). Their spread doesn't show this error, and how it's shared among the steps is unknown.", "That check is of clean faces. Among spectators only two values were checked, water's binding among O on Ru and CO's barrier to burning among O on Rh (with 0.44 of a layer, against the measured 0.5), and the mean absolute error was 0.18 eV (20% of the mean size) in rev-vdW-DF2, 0.33 (37%) in r²SCAN+rVV10, 0.18 (21%) in optB88-vdW and 0.27 (30%) in RPBE. These are too few for a pass.", "A lower arrangement may exist. A fragment that is no step's reactant has seldom had such a start.", "Of 161 random states and tops on covered faces, a search twice as long from another seed found one lower by over 0.1 eV for 29 (18%), by 1.12 eV at most, and only a higher one for 25. It found one for 1 of the 2 that had none.", "In 14 random cases with no spin in the narrower cells, VASP's r²SCAN+rVV10 gave the saddles' heights over their two ends within 0.008 eV of this program's on average (1.0% of their mean size), and 0.04 eV at worst."], "search": "The learned potential PET-MAD relaxed 56 starts, and then 40 changes to the lowest. The starts brought the free molecule down onto the layer or into a hole in it, or took its poses from the clean face, so a lower form may lie behind a barrier. Another learned potential relaxed the lowest again. DFT relaxed 6 of the proposed structures.", "reaction": "Pt(CH3)3Cp(g) → Pt(CH3)3(Cp)*", "its_energy_eV": {"covered": {"rev-vdW-DF2": -1.57, "r²SCAN+rVV10": -1.93, "optB88-vdW": -1.78, "RPBE": 0.26, "range": "2.19 eV, 158% of their mean size (0.36 eV without RPBE)", "signs": "differ, but only by RPBE's"}, "clean": {"rev-vdW-DF2": -0.83, "r²SCAN+rVV10": -1.06, "optB88-vdW": -0.91, "RPBE": 0.12}}, "rise_from_the_clean_face_eV": {"rev-vdW-DF2": -0.74, "r²SCAN+rVV10": -0.87, "optB88-vdW": -0.87, "RPBE": 0.14, "range": "1.01 eV, 154% of their mean size (0.13 eV without RPBE)", "signs": "differ, but only by RPBE's"}, "entrance": "PET-MAD pressed the molecule through the layer onto the slab and lifted it off in several ways, and DFT relaxed only the highest point of the lowest one or two, with the height of its centre held and springs that keep its bonds from stretching far, which can raise it. A point whose layer then moved by over 0.8 Å is passed over, so the easiest way in may be lower. It lay 4.4 Å from the slab, and at -0.25 eV against the free molecule in rev-vdW-DF2. So no clear barrier over the gas was seen, but the potential may hide one further in.", "in_rev-vdW-DF2": {"bonded": "Pt to 1 Si; C to 1 Si", "bonded_on_the_clean_face": "C to 1 Si", "bonds_to_the_slab_Å": {"Pt1–Si(s)": [2.42], "C20–Si(s)": [1.95]}, "own_bonds_Å": {"Pt1–C2": 2.06, "Pt1–C6": 2.15, "Pt1–C10": 2.07, "C14–C16": 1.45, "C16–C18": 1.36, "C18–C20": 1.48, "Pt1–C22": 2.48, "C14–C22": 1.39, "C20–C22": 1.5}, "bader_charge_e": -0.65, "bader_charges_e": {"Pt1": 0.19, "C2": -0.05, "C6": -0.15, "C10": -0.09, "C14": -0.04, "C16": -0.02, "C18": -0.04, "C20": -0.58, "C22": -0.1}, "work_function_eV": {"the_layer_alone": 4.23, "with_it": 4.0}, "to_the_nearest_spectators_Å": ["H4–H(l) 2.29", "H19–H(l) 2.33", "H9–H(l) 2.43"], "structure_Å": "Pt1 0.00 0.00 2.22; C2 -0.42 -1.54 3.52; H3 -1.30 -2.09 3.17; H4 0.45 -2.21 3.55; H5 -0.61 -1.10 4.52; C6 -0.24 1.56 3.68; H7 -0.01 1.19 4.69; H8 -1.27 1.93 3.66; H9 0.45 2.37 3.43; C10 -2.05 0.17 2.07; H11 -2.49 -0.63 1.46; H12 -2.49 0.16 3.08; H13 -2.26 1.14 1.59; C14 2.20 0.04 3.59; H15 1.77 -0.56 4.39; C16 2.84 1.32 3.80; H17 2.78 1.90 4.72; C18 3.51 1.67 2.67; H19 4.10 2.57 2.51; C20 3.30 0.64 1.63; H21 4.25 0.21 1.25; C22 2.45 -0.40 2.29; H23 2.41 -1.43 1.94; Si(s) 0.11 -1.20 0.11; Si(s) 2.60 1.33 -0.06; H(l) -0.16 -3.95 2.20; H(l) 2.61 4.34 2.20; H(l) -0.88 3.73 1.92"}, "notes": ["Pt(CH3)3(Cp)* is bound differently on the clean face (C to 1 Si), so the two faces' values are of unlike states."], "run_times": ["a search for a fragment's layers with the learned potential PET-MAD (176 atoms): 6,573 s on 16 vCPUs (AMD EPYC).", "anneals by molecular dynamics, and relaxations with a learned potential, and not DFT (120 atoms): 118 s on one shared H100.", "relaxations with a learned potential, and not DFT, 2 runs (120 to 143 atoms): 1 s each on one shared H100.", "rev-vdW-DF2 relaxation of a slab in our DFT code, 10 runs (120 to 143 atoms): 216 to 1,132 s each on 16 vCPUs (AMD EPYC, Intel Xeon).", "rev-vdW-DF2 single point on a slab in our DFT code, with a search for lower electronic states, 7 runs (120 to 143 atoms): 54 to 1,093 s each on 16 vCPUs (AMD EPYC, Intel Xeon).", "a search for a fragment's poses with the learned potential PET-MAD (119 atoms): 1,479 s on 16 vCPUs (Intel Xeon).", "a search for a fragment's poses among spectators with the learned potential PET-MAD (143 atoms): 1,593 s on 16 vCPUs (Intel Xeon).", "r²SCAN+rVV10 single point on a slab in our DFT code, with a search for lower electronic states, 4 runs (120 to 143 atoms): 208 to 315 s each on 16 vCPUs (AMD EPYC, Intel Xeon).", "optB88-vdW single point on a slab in our DFT code, with a search for lower electronic states, 4 runs (120 to 143 atoms): 71 to 284 s each on 16 vCPUs (Intel Xeon).", "RPBE single point on a slab in our DFT code, with a search for lower electronic states, 4 runs (120 to 143 atoms): 29 to 72 s each on 16 vCPUs (AMD EPYC, Intel Xeon).", "rev-vdW-DF2 force constants of an adsorbate by finite differences in our DFT code, 4 runs (143 atoms): 1,300 to 2,882 s each on 16 vCPUs (Intel Xeon).", "rev-vdW-DF2 relaxation with a molecule's height held in our DFT code, with the learned potential PET-MAD choosing the steps, 2 runs (143 atoms): 223 to 820 s each on 16 vCPUs (AMD EPYC, Intel Xeon)."]}